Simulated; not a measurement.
{"formula": "SiAs2", "space_group": "Pa-3", "property": "relaxed structure and ground state", "method": {"name": "PBE", "program": "VASP 6.6.1", "in_general": "The crystal is relaxed with density functional theory in VASP, a plane-wave PAW code, using PBE, a GGA functional, with spin. DFT starts from a learned potential's guess (PET-MAD or PET-OMat) where that lies near the starting structure, and from the starting structure too where the guess goes far. A few collinear magnetic orders are tried wherever a moment survives, and the relaxation keeps the starting symmetry unless such an order lowers it. All this is at 0 K, for perfectly ordered crystals, without zero-point energy, spin–orbit coupling, a Hubbard U or long-range dispersion forces. VASP gives the energies, forces and stresses, and our own optimiser moves the atoms and the cell, with the stress corrected for the finite cutoff."}, "values": {"volume_Å3_per_atom": 18.97, "density_g_per_cm3": 5.19, "formation_energy_eV_per_atom": 0.042, "band_gap_eV": 0.0, "magnetic_order": "none"}, "structure": {"cell": {"a": 6.106}, "sites": [["Si", "4a", 0, 0, 0], ["As", "8c", 0.3847, 0.3847, 0.3847]], "relaxed_in": "PBE", "starting_structure": "a calculated one from the Materials Project", "before_relaxation": {"space_group": "Pa-3", "cell": {"a": 6.104}, "sites": [["Si", "4a", 0, 0, 0], ["As", "8c", 0.3843, 0.3843, 0.3843]]}}, "notes_on_the_results": {"notes": ["Relaxed SiAs₂: space group Pa-3, 12 atoms in the primitive cell, 18.97 Å³ per atom, 5.19 g/cm³", "Neighbours: Si has 6 As at 2.55 Å [SiAs₆ octahedron, angles 86 to 94°]. As has 1 As at 2.44 Å and 3 Si at 2.55 Å.", "Formation energy: 0.042 eV per atom, from Si (space group Fd-3m) and grey As (space group R-3m).", "Magnetism: no moments survive from a start with parallel spins.", "Band gap (PBE): none, so it is a metal. Its electrons could fill whole bands, but these overlap the next by at least 0.90 eV. The density of states at the Fermi level, averaged over about 0.1 eV, is 0.20 per eV per atom."]}, "run_times": {"this_calculation": ["VASP, PBE single point, 2 runs (12 atoms): 21 s (3×3×3 k-mesh, spin-polarised, light settings) and 44 s (250 k-points) on 16 vCPUs (AMD EPYC).", "The learned potential PET-OMat, finite-difference Hessian to precondition DFT's relaxation (12 atoms): 11 s on 4 vCPUs (Intel Xeon).", "VASP, PBE relaxation (12 atoms, 5×5×5 k-mesh, 3 steps): 52 s on 16 vCPUs (AMD EPYC).", "VASP, PBE single point with band energies (12 atoms, 250 k-points, bands at 35 k-points): 76 s on 16 vCPUs (AMD EPYC).", "Together these used 52 vCPU-minutes."]}}